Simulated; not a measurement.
{"formula": "AgScP2O7", "space_group": "P2_1/c", "property": "refractive index and optical absorption", "method": {"name": "r²SCAN by independent particles, moved to HSE06's gap, without excitons, local fields, phonons or spin–orbit coupling", "program": "dft", "known_error": "In our tests on 54 crystals with direct gaps over 1.2 eV, it missed the refractive index measured below the gap by 3% on average, while Abbe numbers were about a quarter too high, and absorption near the edge was often only half the measured."}, "notes": ["The remaining notes are on the crystal's structure and ground state.", "r²SCAN puts Cu's and Ag's filled d levels too high, so such a compound's gap is typically 0.8 to 1.5 eV too narrow, and can close."], "caution": "Some of these results are doubtful; see the notes after them.", "structure": {"cell": {"a": 7.446, "b": 8.224, "c": 9.851, "beta": 111.59}, "sites": [["Ag", "4e", 0.2043, 0.0249, 0.1886], ["Sc", "4e", 0.2405, 0.0081, 0.7462], ["P", "4e", 0.1772, 0.7108, 0.9515], ["P", "4e", 0.4231, 0.2462, 0.0409], ["O", "4e", 0.0421, 0.5881, 0.8491], ["O", "4e", 0.1372, 0.6148, 0.3945], ["O", "4e", 0.1918, 0.6994, 0.1085], ["O", "4e", 0.3161, 0.1354, 0.6001], ["O", "4e", 0.3164, 0.2113, 0.8805], ["O", "4e", 0.3815, 0.6592, 0.9428], ["O", "4e", 0.482, 0.0923, 0.1344]], "relaxed_in": "r²SCAN", "starting_structure": "a guess, made by putting other elements into another crystal's structure, and relaxing or resizing it with learned potentials"}, "values": {"refractive_index_at_long_wavelengths": 1.71, "electronic_permittivity": 2.91, "refractive_index_at_589_nm": 1.72, "refractive_index_at_589_nm_by_polarisation": {"perpendicular to the bc plane": 1.71, "along b": 1.73, "along c": 1.73}, "birefringence_at_long_wavelengths": 0.019, "birefringence_at_589_nm": 0.02, "abbe_number": 57, "onset_of_direct_absorption_at_1_per_μm_eV": 5.97, "onset_above_band_gap_eV": 0.67, "onset_of_direct_absorption_at_10_per_μm_eV": 6.53, "direct_absorption_at_589_nm_per_μm": 0, "efficiency_of_an_ideal_solar_cell_0.5_μm_thick_by_direct_absorption_percent": 0.0}, "ground_state": {"method": "r²SCAN", "program": "dft", "energy_above_hull_meV_per_atom": 0, "magnetic_order": "none"}, "notes_on_the_results": {"notes": ["Every transition is moved up by 1.40 eV, which makes the least direct gap 5.31 eV, as in HSE06. That is also its band gap, to within 0.02 eV.", "The transition across r²SCAN's least direct gap, at Γ, is forbidden or nearly so: its Kane energy 2|p|²/m is under 0.01 eV. The first transition at that point whose mean Kane energy is 1 eV or more lies 2.25 eV higher.", "Direct absorption that is under 1 per μm, but can still matter in a thick piece, begins at the least direct gap of 5.31 eV.", "Some polarisation reaches 1 per μm at 5.81 eV, and at 6.10 eV all of them do, a spread of 0.28 eV. The first polarisation lies at 32° from a and the last along b, 90° apart.", "Up to 12 eV, the mean ε₂, smoothed by 0.1 eV, has peaks of 2.1 at 7.9 eV, 2.1 at 8.6 eV and 2.9 at 10.3 eV.", "Spin–orbit coupling, which is left out, narrows the band gap by 0.08 eV, and may move the onsets by as much.", "The onsets share the error of HSE06's gap. In our tests on crystals other than halides to which it gave 4 to 6 eV, HSE06 missed 14 measured band gaps by 0.4 eV on average, nearly always too narrow, and 28 edges of absorption by as much, either way."]}, "run_times": {"this_property": ["HSE06 single point with band energies (44 atoms, 12 k-points, bands at 7 k-points): 54 s on 16 vCPUs (AMD EPYC).", "r²SCAN single point with independent-particle optics (44 atoms, 30 k-points, 308 bands, k·p interpolation between the k-points): 54 s on 16 vCPUs (AMD EPYC).", "r²SCAN single point with independent-particle optics (44 atoms, 30 k-points, 1 k-point for the optics, 93 empty bands): 24 s on 16 vCPUs (AMD EPYC).", "Together these used 35 vCPU-minutes."]}}